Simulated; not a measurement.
{"formula": "ScMg4Ga5", "space_group": "P4/mmm", "property": "Bader charges", "method": {"name": "r²SCAN, with Bader's analysis of the density", "program": "our DFT code", "known_error": "In our tests on over 100 crystals, our DFT code's and VASP's mean charges of an element differed by 0.01 e in the median, and by about 0.3 e at most, in perchlorates, where our DFT code's match a calculation with all the electrons."}, "notes": ["Sites are numbered by element in the order of the structure's list, and are given only where an element's atoms differ by 0.05 e or more.", "A Bader charge is not an oxidation state: in a salt it's usually smaller, and in an alloy it also counts how the atoms share the space.", "Our own script averages the atoms' charges, and gives any maximum of the density on a bond between two like atoms of a non-metal or metalloid to those atoms.", "Electrons between the atoms, as in an electride, count as an atom's unless the density has a maximum there."], "caution": "The crystal's structure or ground state is in some doubt; see the notes after the results.", "values": {"mean_charges_e": {"Sc": 1.35, "Mg": 1.55, "Ga": -1.51}, "charges_of_unlike_sites_e": {"Ga1": -1.53, "Ga2": -1.42, "Ga3": -1.6}, "mean_basin_volumes_Å3": {"Sc": 12.6, "Mg": 6.5, "Ga": 29.4}}, "structure": {"cell": {"a": 3.36, "c": 16.424}, "sites": [["Sc", "1a", 0, 0, 0], ["Mg", "2g", 0, 0, 0.2024], ["Mg", "2g", 0, 0, 0.4], ["Ga", "1d", 0.5, 0.5, 0.5], ["Ga", "2h", 0.5, 0.5, 0.1029], ["Ga", "2h", 0.5, 0.5, 0.3001]], "relaxed_in": "r²SCAN", "starting_structure": "a calculated one from the Alexandria database"}, "ground_state": {"method": "r²SCAN", "program": "our DFT code", "energy_above_hull_meV_per_atom": 87, "magnetic_order": "none"}, "notes_on_the_results": {"notes": ["The remaining notes are on the crystal's structure and ground state.", "Started from a learned potential's guess instead, DFT relaxes the crystal into another form, with space group P4/mmm and 18.50 Å³ per atom, which is 4 meV per atom lower."]}, "run_times": {"this_property": ["Our DFT code, r²SCAN single point with Bader charges (10 atoms, 484 k-points): 16 s on 4 vCPUs (AMD EPYC)."]}}